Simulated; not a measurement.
{"formula": "Rb7Cu3O8", "space_group": "P1", "property": "electric field gradients and quadrupole couplings", "method": {"name": "r²SCAN", "program": "dft", "known_error": "In our tests on 74 crystals, 83 quadrupole couplings of various elements lay typically 10% from the measured ones, and within 25% four times in five, though small ones can be far off."}, "notes": ["The gradients are for atoms at rest. Vzz is the tensor's principal value of largest size. A coupling is the size of eQVzz/h, for the isotope's tabulated quadrupole moment Q (Stone, IAEA, INDC(NDS)-0833, 2021). A site's number counts its element's sites in the structure's order.", "The remaining notes are on the crystal's structure and ground state.", "In our tests on oxides and fluorides of Cu or Ag that is beyond divalent, the gap in r²SCAN was typically 45 to 65% narrower than HSE06's, which may itself be too wide."], "caution": "Some of these results are doubtful; see the notes after them.", "values": {"sites": {"Rb1": {"Vzz_1e21_V_per_m2": 6.61, "asymmetry": 0.34, "isotope": "87Rb", "quadrupole_coupling_size_MHz": 21.4, "highest_NQR_line_MHz": 10.9}, "Rb2": {"Vzz_1e21_V_per_m2": -8.94, "asymmetry": 0.77, "isotope": "87Rb", "quadrupole_coupling_size_MHz": 28.8, "highest_NQR_line_MHz": 15.8}, "Rb3": {"Vzz_1e21_V_per_m2": -14.2, "asymmetry": 0.18, "isotope": "87Rb", "quadrupole_coupling_size_MHz": 45.9, "highest_NQR_line_MHz": 23.1}, "Rb4": {"Vzz_1e21_V_per_m2": 6.85, "asymmetry": 0.35, "isotope": "87Rb", "quadrupole_coupling_size_MHz": 22.1, "highest_NQR_line_MHz": 11.3}, "Rb5": {"Vzz_1e21_V_per_m2": 8.69, "asymmetry": 0.84, "isotope": "87Rb", "quadrupole_coupling_size_MHz": 28.0, "highest_NQR_line_MHz": 15.6}, "Rb6": {"Vzz_1e21_V_per_m2": 5.84, "asymmetry": 0.29, "isotope": "87Rb", "quadrupole_coupling_size_MHz": 18.9, "highest_NQR_line_MHz": 9.56}, "Rb7": {"Vzz_1e21_V_per_m2": -5.49, "asymmetry": 0.63, "isotope": "87Rb", "quadrupole_coupling_size_MHz": 17.7, "highest_NQR_line_MHz": 9.43}, "Cu1": {"Vzz_1e21_V_per_m2": -9.52, "asymmetry": 0.18, "Vzz_axis": "at 87° to its shortest bond (to O)", "isotope": "63Cu", "quadrupole_coupling_size_MHz": 50.6, "highest_NQR_line_MHz": 25.5}, "Cu2": {"Vzz_1e21_V_per_m2": -7.37, "asymmetry": 0.37, "Vzz_axis": "at 89° to its shortest bond (to O)", "isotope": "63Cu", "quadrupole_coupling_size_MHz": 39.2, "highest_NQR_line_MHz": 20.1}, "Cu3": {"Vzz_1e21_V_per_m2": -10.1, "asymmetry": 0.17, "Vzz_axis": "at 86° to its shortest bond (to O)", "isotope": "63Cu", "quadrupole_coupling_size_MHz": 53.7, "highest_NQR_line_MHz": 27.0}, "O1": {"Vzz_1e21_V_per_m2": -9.17, "asymmetry": 0.51, "isotope": "17O", "quadrupole_coupling_size_MHz": 5.67, "highest_NQR_line_MHz": 1.63}, "O2": {"Vzz_1e21_V_per_m2": -9.76, "asymmetry": 0.42, "isotope": "17O", "quadrupole_coupling_size_MHz": 6.04, "highest_NQR_line_MHz": 1.75}, "O3": {"Vzz_1e21_V_per_m2": -9.42, "asymmetry": 0.47, "isotope": "17O", "quadrupole_coupling_size_MHz": 5.83, "highest_NQR_line_MHz": 1.68}, "O4": {"Vzz_1e21_V_per_m2": -9.02, "asymmetry": 0.51, "isotope": "17O", "quadrupole_coupling_size_MHz": 5.58, "highest_NQR_line_MHz": 1.6}, "O5": {"Vzz_1e21_V_per_m2": 14.8, "asymmetry": 0.35, "isotope": "17O", "quadrupole_coupling_size_MHz": 9.16, "highest_NQR_line_MHz": 2.69}, "O6": {"Vzz_1e21_V_per_m2": 14.1, "asymmetry": 0.35, "isotope": "17O", "quadrupole_coupling_size_MHz": 8.73, "highest_NQR_line_MHz": 2.56}, "O7": {"Vzz_1e21_V_per_m2": 14.5, "asymmetry": 0.29, "isotope": "17O", "quadrupole_coupling_size_MHz": 8.96, "highest_NQR_line_MHz": 2.65}, "O8": {"Vzz_1e21_V_per_m2": 14.8, "asymmetry": 0.21, "isotope": "17O", "quadrupole_coupling_size_MHz": 9.18, "highest_NQR_line_MHz": 2.73}}}, "structure": {"cell": {"a": 6.325, "b": 6.951, "c": 8.694, "alpha": 71.08, "beta": 76.36, "gamma": 83.79}, "sites": [["Rb", "1a", 0, 0, 0], ["Rb", "1a", 0.0068, 0.0351, 0.5705], ["Rb", "1a", 0.3293, 0.5094, 0.0625], ["Rb", "1a", 0.522, 0.8214, 0.2247], ["Rb", "1a", 0.5314, 0.7552, 0.6375], ["Rb", "1a", 0.6608, 0.25, 0.3218], ["Rb", "1a", 0.8855, 0.5433, 0.8954], ["Cu", "1a", 0.0173, 0.6335, 0.3788], ["Cu", "1a", 0.2644, 0.3937, 0.6048], ["Cu", "1a", 0.5053, 0.1536, 0.8369], ["O", "1a", 0.1303, 0.6473, 0.5581], ["O", "1a", 0.2128, 0.405, 0.4034], ["O", "1a", 0.3153, 0.3856, 0.8049], ["O", "1a", 0.3962, 0.1382, 0.6557], ["O", "1a", 0.6067, 0.2105, 0.9962], ["O", "1a", 0.6463, 0.9059, 0.8688], ["O", "1a", 0.8679, 0.8746, 0.3567], ["O", "1a", 0.9176, 0.5866, 0.2146]], "relaxed_in": "r²SCAN", "starting_structure": "a guess, made by putting other elements into another crystal's structure, and relaxing or resizing it with learned potentials"}, "ground_state": {"method": "r²SCAN", "program": "dft", "energy_above_hull_meV_per_atom": 8, "magnetic_order": "none"}, "notes_on_the_results": {"notes": ["By Löwdin's projections, Cu1's d orbitals hold 9.16 electrons, and dxy + dx²−y² − (dxz + dyz)/2 − dz² is −0.66, with z along the axis of Vzz; Cu2's d orbitals hold 9.18 electrons, and dxy + dx²−y² − (dxz + dyz)/2 − dz² is −0.64, with z along the axis of Vzz; Cu3's d orbitals hold 9.16 electrons, and dxy + dx²−y² − (dxz + dyz)/2 − dz² is −0.66, with z along the axis of Vzz. These counts move charge from anions to cations, so they compare only between sites with like neighbours, and to about 0.03 electron. A positive imbalance makes Vzz more positive, but uneven p orbitals, which aren't counted, often outweigh it.", "Where the asymmetry is near 1, Vzz's sign and axis say little."]}, "run_times": {"this_property": ["r²SCAN single point with electric field gradients (18 atoms, 120 k-points): 31 s on 16 vCPUs (Intel Xeon).", "r²SCAN single point (18 atoms, 120 k-points): 58 s on 16 vCPUs (Intel Xeon).", "Together these used 24 vCPU-minutes."]}}